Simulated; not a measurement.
{"formula": "Ba2LaTaO6", "space_group": "C2/m", "property": "Seebeck coefficient against doping and temperature", "of": {"carriers": "holes"}, "method": {"name": "Boltzmann equation at a constant relaxation time, on HSE06's bands with spin–orbit coupling, as our own script fitted them to its levels and r²SCAN's", "program": "The DFT code and BoltzTraP2 26.3.1"}, "notes": ["BoltzTraP2 interpolated the bands from 508 k-points that symmetry leaves distinct, and misses further points near the edges by about 3 meV.", "Each mass is that of one parabolic band with as many holes and the same conductivity or Seebeck coefficient.", "The values without an axis are for grains of all orientations side by side. In so low a symmetry the axes are the conductivity's principal ones, which are found anew at each doping and temperature.", "While one sign of carrier conducts, the coefficient depends on how the relaxation time changes with energy, and not on its length. The second set of values has scattering in proportion to the density of states, which in doped crystals missed measurements by more, nearly always falling short, and sometimes had the wrong sign.", "Doping only moves the Fermi level in the static crystal's bands, which is crude at 10²¹ per cm³. Phonon drag and polarons are left out, and whether the crystal can be so doped or so heated isn't calculated.", "The remaining notes are on the crystal's structure and ground state.", "In a wide-gap oxide of Ti, V, Nb, Ta, Mo or W, the gap in r²SCAN is typically 0 to 15% below the measured edge of absorption, by our tests."], "caution": "Some of these results are doubtful; see the notes after them.", "structure": {"cell": {"a": 10.533, "b": 6.094, "c": 6.169, "beta": 125.14}, "sites": [["Ba", "4i", 0.2479, 0, 0.7412], ["La", "2a", 0, 0, 0], ["Ta", "2d", 0, 0.5, 0.5], ["O", "4i", 0.2738, 0, 0.2023], ["O", "8j", 0.0394, 0.269, 0.3145]], "relaxed_in": "r²SCAN", "starting_structure": "a calculated one from the Materials Project"}, "values": {"net_doping_per_cm3": [1e+18, 1e+19, 1e+20, 1e+21], "seebeck_coefficient_microvolt_per_K": {"300 K": [758, 559, 362, 170], "600 K": [828, 629, 431, 235], "900 K": [871, 673, 475, 278]}, "seebeck_coefficient_with_scattering_by_density_of_states_microvolt_per_K": {"300 K": [705, 507, 312, 139], "600 K": [792, 594, 396, 203], "900 K": [840, 642, 444, 248]}, "seebeck_coefficient_by_axis_microvolt_per_K": {"best conducting": {"300 K": [756, 557, 360, 171], "600 K": [824, 625, 427, 231], "900 K": [864, 665, 467, 270]}, "second": {"300 K": [767, 569, 371, 176], "600 K": [827, 628, 430, 232], "900 K": [866, 667, 469, 272]}, "third": {"300 K": [745, 547, 350, 160], "600 K": [837, 638, 441, 248], "900 K": [893, 695, 497, 302]}}, "conductivity_over_relaxation_time_1e18_per_ohm_m_s": {"300 K": [0.0095, 0.095, 0.94, 8.7], "600 K": [0.0072, 0.072, 0.72, 6.8], "900 K": [0.0059, 0.059, 0.59, 5.7]}, "conductivity_over_relaxation_time_by_axis_1e18_per_ohm_m_s": {"best conducting": {"300 K": [0.012, 0.12, 1.1, 11], "600 K": [0.0087, 0.087, 0.86, 8.2], "900 K": [0.0069, 0.069, 0.69, 6.6]}, "second": {"300 K": [0.011, 0.1, 1.0, 9.9], "600 K": [0.0083, 0.083, 0.82, 7.8], "900 K": [0.0067, 0.067, 0.66, 6.4]}, "third": {"300 K": [0.0063, 0.063, 0.62, 5.5], "600 K": [0.0047, 0.047, 0.47, 4.4], "900 K": [0.0041, 0.041, 0.41, 4.0]}}, "fermi_level_below_the_valence_band_top_eV": {"300 K": [-0.17, -0.11, -0.05, 0.02], "600 K": [-0.39, -0.27, -0.15, -0.02], "900 K": [-0.63, -0.45, -0.27, -0.09]}, "conductivity_mass_in_electron_masses": {"300 K": [3.0, 3.0, 3.0, 3.3], "600 K": [3.9, 3.9, 3.9, 4.1], "900 K": [4.8, 4.8, 4.8, 5.0]}, "seebeck_mass_in_electron_masses": {"300 K": [7.7, 7.7, 7.7, 7.4], "600 K": [6.7, 6.7, 6.6, 6.5], "900 K": [6.2, 6.2, 6.2, 6.1]}, "highest_power_factor_over_relaxation_time_1e10_W_per_m_K2_s": {"300 K": 25, "600 K": 38, "900 K": 44}, "doping_at_that_power_factor_per_cm3": {"300 K": 1e+21, "600 K": 1e+21, "900 K": 1e+21}, "seebeck_coefficient_at_that_power_factor_microvolt_per_K": {"300 K": 174, "600 K": 235, "900 K": 278}, "gap_of_these_bands_eV": 5.08}, "ground_state": {"method": "r²SCAN", "program": "dft", "energy_above_hull_meV_per_atom": 0, "magnetic_order": "none"}, "notes_on_the_results": {"notes": ["The bands are r²SCAN's, corrected by a fit to HSE06's own levels at 56 k-points. Near the edges the fit misses a point that is left out of it by about 4 meV, on average.", "The bands have a gap of 5.08 eV, against a gap of 4.12 eV in r²SCAN with spin–orbit coupling. HSE06 places f bands only roughly, so these results would be unreliable if the narrow f bands of La lay near a band edge, which this calculation doesn't tell.", "Within 0.3 eV of their top, the valence bands have maxima at a point near k = (0.68, 0.35, −0.6) (4 valleys), at a point near k = (1.1, 0.07, −0.11) (2 valleys, 0.08 eV lower), at the zone-boundary point k = (0.5, 0.5, −0.5) (2 valleys, 0.13 eV lower), at a point near k = (0, 0.38, 0.5) (2 valleys, 0.14 eV lower) and further off at other points. Here k is in the reciprocal axes of the conventional cell. Valleys with a barrier of under 15 meV between them count as one.", "The highest power factor is sought among the dopings of 10¹⁷ to 10²¹ per cm³ that give the coefficient the carriers' own sign, and leave the Fermi level within 0.5 eV of the gap. At 600 and 900 K it is still rising at one of those limits."], "on_the_method": {"known_error": "In our only tests with gaps over 1 eV in r²SCAN, on three oxides and TiCoSb, whose gaps reach 2.2 eV, it fell short of all 14 measured coefficients, typically by a third."}}, "run_times": {"this_property": ["r²SCAN+SOC single point with band energies, 8 runs (10 atoms, 60 k-points): from 8 s (bands at 13 k-points) to 36 s (bands at 150 k-points) on 16 vCPUs (AMD EPYC), summing to 2.5 min.", "Gaussian-process model of a hybrid's correction to the bands, 3 runs: 3 to 4 s each on 4 vCPUs (AMD EPYC), summing to 11 s.", "HSE06+SOC single point with band energies, 2 runs (10 atoms, 3×3×3 k-mesh, light settings): 62 s (bands at 20 k-points) and 1.9 min (bands at 26 k-points) on 16 vCPUs (AMD EPYC).", "BoltzTraP2, band interpolation and Boltzmann transport (10 atoms, 14 bands, 508 irreducible k-points): 9 s on 4 vCPUs (AMD EPYC).", "BoltzTraP2, band interpolation and search for valleys (10 atoms, 14 bands, 508 irreducible k-points): 4 s on 4 vCPUs (AMD EPYC).", "Together these used 88 vCPU-minutes."]}}